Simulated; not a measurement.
{"material": "amorphous Al₀.₇Sc₀.₃O₁.₅ on GaN", "family": "amorphous insulators on GaN and silicon carbide", "design": {"channel": "GaN", "host": "Al", "guest": "Sc", "share": 0.3, "nitrogen": 0}, "what": "one periodic stack of amorphous Al₀.₇Sc₀.₃O₁.₅ and GaN(0001), with two interfaces", "formula": "Al35Ga120Sc15H18N120O84", "method": "Quenched from the melt with the learned potential PET-MAD, and partly relaxed in r²SCAN with the channel's inner planes held. The barriers use this stack's line-up, HSE06 edges for the channel, and dielectric-dependent PBE0 edges for the vibrating glass. The channel is two mirrored halves, whose backs are capped with hydrogen and face each other across a gap.", "check_against_measurements": {"summary": "Barriers for holes were compared with 18 photoemission values from three groups, mostly of simple oxides on GaN. A change of insulator within one group's values was 0.63 eV off, against 1.03 eV for predicting no change, but among the metal oxides alone it was hardly better than predicting no change. Barriers for electrons failed the same check (1.6 eV off, no better than no change), and oxynitrides, the interface's own dipole and the other properties are unchecked.", "properties": {"barrier for holes": {"bar": "missed, with an error in a change of 0.63 eV, where 0.5 was allowed and predicting no change gives 1.03", "least_change_taken_as_resolved": "0.65 eV"}}, "failed": {"barrier for electrons": "an error in a change of 1.63 eV, against a bar of 0.50 and 1.60 for predicting no change"}}, "known_limit": "Against 12 measured cases on GaN and SiC, ten of this method's conduction edges were within about 0.8 eV, as often high as low. MgO's was about 3 eV too low, and that of an oxide of Al and Ti 1.5 eV too high. So a change in the barrier for electrons between insulators was no better than predicting none.", "caveats": ["By our own rule, a cell is partly crystallised if its cations' strongest Bragg peak is over half a perfect crystal's. Glassy ones have 0.15 to 0.4 of it, and some lie between.", "The hybrid's gaps of these glasses can miss those of real films by about 2 eV either way. Silica's is 9.9 eV against a measured 8.9 (Afanas'ev and Stesmans, 2000), and MgO's barriers on GaN are 2.3 eV for holes and 0.1 for electrons, against a measured 1.2 and 2.8 (Supardan and colleagues, 2019)."], "against_photoemission": "This very pair wasn't compared. In the check's Al₂O₃ on GaN, the insulator's conduction edge over the channel's valence edge is 0.13 eV above the median of 3 series of measurements (whose values span 0.8 eV), and the barrier for holes is within 0.1 eV of the median of 2 series of measurements (whose values span 0.8 eV). This design may miss by another amount.", "quench_ps": 13.8, "partly_crystallised": false, "strongest_bragg_peak_of_the_cations": 0.216, "barriers_ev": {"electrons": 1.68, "holes": 1.945}, "r2scan_gap_at_one_k_point_ev": 2.421, "largest_force_left_ev_angstrom": 0.106, "structure_from_learned_potential": {"lattice_angstrom": [[9.567, 5.524, 0.0], [-9.567, 5.524, 0.0], [0.0, 0.0, 45.578]], "sites_fractional": [["Ga", 0.9938, 0.4947, 0.6158], ["Ga", 0.1686, 0.827, 0.6204], ["Ga", 0.0067, 0.0001, 0.6153], ["Ga", 0.1748, 0.3346, 0.6132], ["Ga", 0.3406, 0.6673, 0.616], ["Ga", 0.3302, 0.1616, 0.6178], ["Ga", 0.5074, 0.5018, 0.6149], ["Ga", 0.6721, 0.8355, 0.6134], ["Ga", 0.5024, 0.0036, 0.6153], ["Ga", 0.6713, 0.342, 0.6144], ["Ga", 0.8434, 0.6728, 0.6145], ["Ga", 0.8405, 0.1657, 0.6145], ["N", 0.1678, 0.6613, 0.6039], ["N", 0.332, 0.9971, 0.6028], ["N", 0.1715, 0.1672, 0.6008], ["N", 0.3414, 0.5037, 0.601], ["N", 0.5035, 0.8367, 0.6017], ["N", 0.4975, 0.3294, 0.6024], ["N", 0.6729, 0.6689, 0.6008], ["N", 0.8374, 0.0002, 0.6004], ["N", 0.6738, 0.1719, 0.6024], ["N", 0.8359, 0.5018, 0.5995], ["N", 0.0129, 0.8382, 0.6012], ["N", 0.0049, 0.3334, 0.6014], ["Ga", 0.1665, 0.6667, 0.5599], ["Ga", 0.3317, 0.9991, 0.5597], ["Ga", 0.1674, 0.166, 0.5585], ["Ga", 0.3347, 0.501, 0.5584], ["Ga", 0.5002, 0.8339, 0.5586], ["Ga", 0.4987, 0.332, 0.559], ["Ga", 0.6679, 0.6667, 0.5583], ["Ga", 0.8343, 0.0002, 0.5581], ["Ga", 0.6677, 0.1675, 0.5589], ["Ga", 0.8338, 0.5003, 0.5578], ["Ga", 0.0027, 0.8343, 0.559], ["Ga", 0.0005, 0.3337, 0.5585], ["N", 0.0, 0.5, 0.5446], ["N", 0.1667, 0.8333, 0.5446], ["N", 0.0, 0.0, 0.5446], ["N", 0.1667, 0.3333, 0.5446], ["N", 0.3333, 0.6667, 0.5446], ["N", 0.3333, 0.1667, 0.5446], ["N", 0.5, 0.5, 0.5446], ["N", 0.6667, 0.8333, 0.5446], ["N", 0.5, 0.0, 0.5446], ["N", 0.6667, 0.3333, 0.5446], ["N", 0.8333, 0.6667, 0.5446], ["N", 0.8333, 0.1667, 0.5446], ["Ga", 0.0, 0.5, 0.5016], ["Ga", 0.1667, 0.8333, 0.5016], ["Ga", 0.0, 0.0, 0.5016], ["Ga", 0.1667, 0.3333, 0.5016], ["Ga", 0.3333, 0.6667, 0.5016], ["Ga", 0.3333, 0.1667, 0.5016], ["Ga", 0.5, 0.5, 0.5016], ["Ga", 0.6667, 0.8333, 0.5016], ["Ga", 0.5, 0.0, 0.5016], ["Ga", 0.6667, 0.3333, 0.5016], ["Ga", 0.8333, 0.6667, 0.5016], ["Ga", 0.8333, 0.1667, 0.5016], ["N", 0.1667, 0.6667, 0.4876], ["N", 0.3333, 1.0, 0.4876], ["N", 0.1667, 0.1667, 0.4876], ["N", 0.3333, 0.5, 0.4876], ["N", 0.5, 0.8333, 0.4876], ["N", 0.5, 0.3333, 0.4876], ["N", 0.6667, 0.6667, 0.4876], ["N", 0.8333, 1.0, 0.4876], ["N", 0.6667, 0.1667, 0.4876], ["N", 0.8333, 0.5, 0.4876], ["N", 0.0, 0.8333, 0.4876], ["N", 1.0, 0.3333, 0.4876], ["Ga", 0.1667, 0.6667, 0.4447], ["Ga", 0.3333, 1.0, 0.4447], ["Ga", 0.1667, 0.1667, 0.4447], ["Ga", 0.3333, 0.5, 0.4447], ["Ga", 0.5, 0.8333, 0.4447], ["Ga", 0.5, 0.3333, 0.4447], ["Ga", 0.6667, 0.6667, 0.4447], ["Ga", 0.8333, 1.0, 0.4447], ["Ga", 0.6667, 0.1667, 0.4447], ["Ga", 0.8333, 0.5, 0.4447], ["Ga", 0.0, 0.8333, 0.4447], ["Ga", 1.0, 0.3333, 0.4447], ["N", 0.0, 0.5, 0.4306], ["N", 0.1667, 0.8333, 0.4306], ["N", 0.0, 0.0, 0.4306], ["N", 0.1667, 0.3333, 0.4306], ["N", 0.3333, 0.6667, 0.4306], ["N", 0.3333, 0.1667, 0.4306], ["N", 0.5, 0.5, 0.4306], ["N", 0.6667, 0.8333, 0.4306], ["N", 0.5, 0.0, 0.4306], ["N", 0.6667, 0.3333, 0.4306], ["N", 0.8333, 0.6667, 0.4306], ["N", 0.8333, 0.1667, 0.4306], ["Ga", 0.0, 0.5, 0.3877], ["Ga", 0.1667, 0.8333, 0.3877], ["Ga", 0.0, 0.0, 0.3877], ["Ga", 0.1667, 0.3333, 0.3877], ["Ga", 0.3333, 0.6667, 0.3877], ["Ga", 0.3333, 0.1667, 0.3877], ["Ga", 0.5, 0.5, 0.3877], ["Ga", 0.6667, 0.8333, 0.3877], ["Ga", 0.5, 0.0, 0.3877], ["Ga", 0.6667, 0.3333, 0.3877], ["Ga", 0.8333, 0.6667, 0.3877], ["Ga", 0.8333, 0.1667, 0.3877], ["N", 0.1667, 0.6667, 0.3736], ["N", 0.3333, 1.0, 0.3736], ["N", 0.1667, 0.1667, 0.3736], ["N", 0.3333, 0.5, 0.3736], ["N", 0.5, 0.8333, 0.3736], ["N", 0.5, 0.3333, 0.3736], ["N", 0.6667, 0.6667, 0.3736], ["N", 0.8333, 1.0, 0.3736], ["N", 0.6667, 0.1667, 0.3736], ["N", 0.8333, 0.5, 0.3736], ["N", 0.0, 0.8333, 0.3736], ["N", 1.0, 0.3333, 0.3736], ["H", 0.3333, 1.0, 0.3512], ["H", 0.1667, 0.1667, 0.3512], ["H", 0.3333, 0.5, 0.3512], ["H", 0.5, 0.8333, 0.3512], ["H", 0.6667, 0.6667, 0.3512], ["H", 0.6667, 0.1667, 0.3512], ["H", 0.8333, 0.5, 0.3512], ["H", 0.0, 0.8333, 0.3512], ["H", 1.0, 0.3333, 0.3512], ["Ga", 0.9964, 0.5007, 0.9981], ["Ga", 0.1578, 0.8405, 0.9983], ["Ga", 0.9849, 0.9905, 0.0016], ["Ga", 0.1663, 0.3288, 0.9963], ["Ga", 0.3297, 0.6624, 0.9997], ["Ga", 0.3358, 0.1699, 0.9981], ["Ga", 0.4989, 0.5021, 0.0004], ["Ga", 0.6589, 0.8264, 0.0009], ["Ga", 0.4908, 0.9914, 0.0023], ["Ga", 0.665, 0.3287, 0.9998], ["Ga", 0.8283, 0.6639, 0.0024], ["Ga", 0.825, 0.1617, 0.0003], ["N", 0.1641, 0.6713, 0.0117], ["N", 0.3291, 0.0015, 0.0137], ["N", 0.1613, 0.1602, 0.0124], ["N", 0.3266, 0.4948, 0.0136], ["N", 0.4942, 0.8283, 0.0151], ["N", 0.5009, 0.3344, 0.0132], ["N", 0.6608, 0.6643, 0.0157], ["N", 0.8229, 0.996, 0.0151], ["N", 0.6591, 0.1611, 0.0146], ["N", 0.8285, 0.4948, 0.0143], ["N", 0.9947, 0.8321, 0.0159], ["N", 0.998, 0.3299, 0.0114], ["Ga", 0.1663, 0.6678, 0.0557], ["Ga", 0.3321, 0.0004, 0.0566], ["Ga", 0.1664, 0.1663, 0.0558], ["Ga", 0.332, 0.4989, 0.0565], ["Ga", 0.4995, 0.8324, 0.0574], ["Ga", 0.5003, 0.3334, 0.0565], ["Ga", 0.6658, 0.6664, 0.0576], ["Ga", 0.8319, 0.9994, 0.0574], ["Ga", 0.666, 0.1663, 0.0572], ["Ga", 0.8329, 0.499, 0.0569], ["Ga", 0.0002, 0.8335, 0.0577], ["Ga", 0.0008, 0.3332, 0.0556], ["N", 0.0, 0.5, 0.071], ["N", 0.1667, 0.8333, 0.071], ["N", 0.0, 0.0, 0.071], ["N", 0.1667, 0.3333, 0.071], ["N", 0.3333, 0.6667, 0.071], ["N", 0.3333, 0.1667, 0.071], ["N", 0.5, 0.5, 0.071], ["N", 0.6667, 0.8333, 0.071], ["N", 0.5, 0.0, 0.071], ["N", 0.6667, 0.3333, 0.071], ["N", 0.8333, 0.6667, 0.071], ["N", 0.8333, 0.1667, 0.071], ["Ga", 0.0, 0.5, 0.114], ["Ga", 0.1667, 0.8333, 0.114], ["Ga", 0.0, 0.0, 0.114], ["Ga", 0.1667, 0.3333, 0.114], ["Ga", 0.3333, 0.6667, 0.114], ["Ga", 0.3333, 0.1667, 0.114], ["Ga", 0.5, 0.5, 0.114], ["Ga", 0.6667, 0.8333, 0.114], ["Ga", 0.5, 0.0, 0.114], ["Ga", 0.6667, 0.3333, 0.114], ["Ga", 0.8333, 0.6667, 0.114], ["Ga", 0.8333, 0.1667, 0.114], ["N", 0.1667, 0.6667, 0.128], ["N", 0.3333, 1.0, 0.128], ["N", 0.1667, 0.1667, 0.128], ["N", 0.3333, 0.5, 0.128], ["N", 0.5, 0.8333, 0.128], ["N", 0.5, 0.3333, 0.128], ["N", 0.6667, 0.6667, 0.128], ["N", 0.8333, 1.0, 0.128], ["N", 0.6667, 0.1667, 0.128], ["N", 0.8333, 0.5, 0.128], ["N", 0.0, 0.8333, 0.128], ["N", 1.0, 0.3333, 0.128], ["Ga", 0.1667, 0.6667, 0.171], ["Ga", 0.3333, 1.0, 0.171], ["Ga", 0.1667, 0.1667, 0.171], ["Ga", 0.3333, 0.5, 0.171], ["Ga", 0.5, 0.8333, 0.171], ["Ga", 0.5, 0.3333, 0.171], ["Ga", 0.6667, 0.6667, 0.171], ["Ga", 0.8333, 1.0, 0.171], ["Ga", 0.6667, 0.1667, 0.171], ["Ga", 0.8333, 0.5, 0.171], ["Ga", 0.0, 0.8333, 0.171], ["Ga", 1.0, 0.3333, 0.171], ["N", 0.0, 0.5, 0.185], ["N", 0.1667, 0.8333, 0.185], ["N", 0.0, 0.0, 0.185], ["N", 0.1667, 0.3333, 0.185], ["N", 0.3333, 0.6667, 0.185], ["N", 0.3333, 0.1667, 0.185], ["N", 0.5, 0.5, 0.185], ["N", 0.6667, 0.8333, 0.185], ["N", 0.5, 0.0, 0.185], ["N", 0.6667, 0.3333, 0.185], ["N", 0.8333, 0.6667, 0.185], ["N", 0.8333, 0.1667, 0.185], ["Ga", 0.0, 0.5, 0.2279], ["Ga", 0.1667, 0.8333, 0.2279], ["Ga", 0.0, 0.0, 0.2279], ["Ga", 0.1667, 0.3333, 0.2279], ["Ga", 0.3333, 0.6667, 0.2279], ["Ga", 0.3333, 0.1667, 0.2279], ["Ga", 0.5, 0.5, 0.2279], ["Ga", 0.6667, 0.8333, 0.2279], ["Ga", 0.5, 0.0, 0.2279], ["Ga", 0.6667, 0.3333, 0.2279], ["Ga", 0.8333, 0.6667, 0.2279], ["Ga", 0.8333, 0.1667, 0.2279], ["N", 0.1667, 0.6667, 0.242], ["N", 0.3333, 1.0, 0.242], ["N", 0.1667, 0.1667, 0.242], ["N", 0.3333, 0.5, 0.242], ["N", 0.5, 0.8333, 0.242], ["N", 0.5, 0.3333, 0.242], ["N", 0.6667, 0.6667, 0.242], ["N", 0.8333, 1.0, 0.242], ["N", 0.6667, 0.1667, 0.242], ["N", 0.8333, 0.5, 0.242], ["N", 0.0, 0.8333, 0.242], ["N", 1.0, 0.3333, 0.242], ["H", 0.3333, 1.0, 0.2644], ["H", 0.1667, 0.1667, 0.2644], ["H", 0.3333, 0.5, 0.2644], ["H", 0.5, 0.8333, 0.2644], ["H", 0.6667, 0.6667, 0.2644], ["H", 0.6667, 0.1667, 0.2644], ["H", 0.8333, 0.5, 0.2644], ["H", 0.0, 0.8333, 0.2644], ["H", 1.0, 0.3333, 0.2644], ["O", 0.7345, 0.1139, 0.8022], ["O", 0.8368, 0.6966, 0.9647], ["O", 0.208, 0.9301, 0.8146], ["O", 0.3508, 0.2057, 0.9576], ["O", 0.6107, 0.8921, 0.7542], ["O", 0.9938, 0.0069, 0.6544], ["O", 0.0396, 0.7848, 0.7563], ["Al", 0.6885, 0.8311, 0.7278], ["Al", 0.3418, 0.1081, 0.8194], ["O", 0.4027, 0.8773, 0.8596], ["Al", 0.3894, 0.8202, 0.9391], ["O", 0.9878, 0.923, 0.8516], ["Al", 0.6239, 0.1218, 0.944], ["O", 0.059, 0.1383, 0.9088], ["O", 0.0933, 0.0649, 0.7541], ["O", 0.341, 0.0672, 0.7269], ["Al", 0.0742, 0.2682, 0.8335], ["O", 0.0855, 0.2058, 0.7014], ["O", 0.3321, 0.1675, 0.7839], ["Sc", 0.5947, 0.9314, 0.8813], ["Al", 0.5037, 0.6054, 0.8172], ["Al", 0.845, 0.9513, 0.8401], ["Al", 0.2364, 0.2465, 0.6788], ["Al", 0.011, 0.6463, 0.7797], ["O", 0.5142, 0.0448, 0.6548], ["Sc", 0.3661, 0.8524, 0.8125], ["O", 0.9088, 0.4814, 0.841], ["Sc", 0.0309, 0.3388, 0.6769], ["O", 0.8041, 0.5674, 0.7689], ["O", 0.0486, 0.5301, 0.7592], ["O", 0.6816, 0.3794, 0.6548], ["O", 0.7151, 0.5336, 0.6984], ["O", 0.3663, 0.8357, 0.7073], ["O", 0.218, 0.3598, 0.7612], ["Al", 0.7784, 0.5246, 0.8272], ["Sc", 0.8484, 0.6606, 0.7287], ["Al", 0.3712, 0.3735, 0.9397], ["Sc", 0.2214, 0.9652, 0.7613], ["Al", 0.8172, 0.7493, 0.7879], ["O", 0.6408, 0.2059, 0.7561], ["O", 0.0984, 0.726, 0.8614], ["O", 0.4978, 0.5191, 0.96], ["Sc", 0.2258, 0.5386, 0.7808], ["O", 0.6768, 0.8614, 0.8534], ["O", 0.8947, 0.3663, 0.9048], ["Al", 0.0903, 0.553, 0.8365], ["Al", 0.5171, 0.6698, 0.9368], ["O", 0.3807, 0.5114, 0.9113], ["Al", 0.6101, 0.4626, 0.7805], ["O", 0.4913, 0.7951, 0.9127], ["O", 0.3653, 0.6783, 0.9599], ["O", 0.305, 0.1496, 0.6594], ["O", 0.1044, 0.4203, 0.8174], ["Al", 0.1253, 0.8463, 0.9243], ["Sc", 0.4031, 0.4763, 0.739], ["Al", 0.8411, 0.9847, 0.6691], ["O", 0.7314, 0.5361, 0.8631], ["O", 0.9499, 0.0026, 0.9612], ["O", 0.4826, 0.0786, 0.8145], ["O", 0.9623, 0.7346, 0.9094], ["Sc", 0.9374, 0.2094, 0.8948], ["O", 0.2479, 0.7921, 0.9158], ["O", 0.3325, 0.1519, 0.8562], ["O", 0.6694, 0.074, 0.7064], ["Al", 0.3024, 0.4888, 0.876], ["O", 0.3507, 0.8778, 0.7687], ["Al", 0.0615, 0.8272, 0.8364], ["O", 0.8443, 0.1481, 0.6568], ["O", 0.4679, 0.5006, 0.7847], ["O", 0.8961, 0.3303, 0.713], ["Al", 0.0254, 0.5079, 0.7215], ["O", 0.1508, 0.9031, 0.9605], ["Al", 0.5375, 0.6777, 0.6703], ["O", 0.5644, 0.0983, 0.9072], ["O", 0.3554, 0.633, 0.7474], ["Sc", 0.5708, 0.5122, 0.8874], ["Al", 0.5571, 0.4032, 0.6818], ["Al", 0.4237, 0.8149, 0.7427], ["O", 0.6584, 0.3669, 0.8064], ["O", 0.8691, 0.1177, 0.7518], ["O", 0.7557, 0.4918, 0.9182], ["O", 0.6788, 0.2906, 0.9588], ["O", 0.382, 0.6766, 0.657], ["O", 0.6811, 0.8371, 0.6551], ["Al", 0.7684, 0.1851, 0.7342], ["Al", 0.8505, 0.5356, 0.6724], ["O", 0.9251, 0.132, 0.8522], ["Sc", 0.8974, 0.5454, 0.8842], ["O", 0.2273, 0.8223, 0.6595], ["O", 0.2111, 0.581, 0.868], ["O", 0.136, 0.1771, 0.8147], ["O", 0.9446, 0.4459, 0.6553], ["Al", 0.1954, 0.207, 0.7785], ["O", 0.8438, 0.9479, 0.7074], ["O", 0.1599, 0.5357, 0.6964], ["O", 0.5313, 0.3811, 0.7471], ["O", 0.4755, 0.9773, 0.9603], ["O", 0.9776, 0.5013, 0.9591], ["O", 0.4441, 0.3244, 0.9075], ["O", 0.4066, 0.6897, 0.8091], ["O", 0.6801, 0.6193, 0.8113], ["O", 0.1662, 0.3184, 0.8678], ["Al", 0.8322, 0.4089, 0.9381], ["O", 0.4513, 0.5315, 0.8534], ["O", 0.777, 0.0263, 0.9083], ["O", 0.6617, 0.6761, 0.9143], ["O", 0.9669, 0.6092, 0.7046], ["O", 0.1963, 0.3119, 0.9561], ["O", 0.205, 0.0159, 0.9064], ["O", 0.7729, 0.1174, 0.96], ["Al", 0.2576, 0.7541, 0.8782], ["Sc", 0.3634, 0.0118, 0.6844], ["Al", 0.794, 0.9791, 0.9448], ["Al", 0.6371, 0.1949, 0.7964], ["Al", 0.5056, 0.2198, 0.7348], ["Sc", 0.6847, 0.1918, 0.6742], ["O", 0.5489, 0.2404, 0.6971], ["O", 0.5327, 0.5255, 0.6553], ["Al", 0.7548, 0.0009, 0.7799], ["Sc", 0.4134, 0.1413, 0.8957], ["O", 0.9321, 0.7051, 0.8116], ["O", 0.3872, 0.3672, 0.6991], ["Sc", 0.1364, 0.1068, 0.8719], ["O", 0.1853, 0.3374, 0.6535], ["O", 0.7701, 0.7696, 0.7517], ["O", 0.8256, 0.9113, 0.801], ["O", 0.8972, 0.6813, 0.6515], ["Al", 0.2688, 0.707, 0.6808], ["Al", 0.802, 0.6633, 0.9294], ["O", 0.151, 0.6678, 0.8057], ["Al", 0.9863, 0.0875, 0.7292], ["O", 0.5598, 0.6909, 0.7081], ["O", 0.6533, 0.8246, 0.9597], ["Sc", 0.1423, 0.1021, 0.9441]]}, "structure_after_r2scan": {"lattice_angstrom": [[9.567, 5.524, 0.0], [-9.567, 5.524, 0.0], [0.0, 0.0, 45.578]], "sites_fractional": [["Ga", 0.9946, 0.4962, 0.6159], ["Ga", 0.1695, 0.8282, 0.6205], ["Ga", 0.0063, 0.001, 0.6155], ["Ga", 0.1754, 0.336, 0.6135], ["Ga", 0.3416, 0.669, 0.6162], ["Ga", 0.3303, 0.1631, 0.6179], ["Ga", 0.5082, 0.5035, 0.6152], ["Ga", 0.6725, 0.8366, 0.6136], ["Ga", 0.503, 0.0055, 0.6157], ["Ga", 0.672, 0.3439, 0.6147], ["Ga", 0.8444, 0.6742, 0.6147], ["Ga", 0.8406, 0.1669, 0.6147], ["N", 0.169, 0.6627, 0.604], ["N", 0.3328, 0.9987, 0.603], ["N", 0.1713, 0.1682, 0.601], ["N", 0.3422, 0.5051, 0.6013], ["N", 0.5043, 0.8387, 0.6019], ["N", 0.4981, 0.3311, 0.6026], ["N", 0.6737, 0.6703, 0.601], ["N", 0.8374, 0.0014, 0.6006], ["N", 0.6743, 0.1736, 0.6026], ["N", 0.8367, 0.5032, 0.5996], ["N", 0.0137, 0.8396, 0.6014], ["N", 0.0054, 0.3344, 0.6017], ["Ga", 0.1665, 0.6668, 0.5599], ["Ga", 0.3317, 0.9993, 0.5599], ["Ga", 0.1674, 0.1661, 0.5587], ["Ga", 0.3347, 0.5011, 0.5586], ["Ga", 0.5003, 0.8341, 0.5588], ["Ga", 0.4987, 0.3321, 0.5592], ["Ga", 0.668, 0.6669, 0.5585], ["Ga", 0.8343, 0.0002, 0.5582], ["Ga", 0.6678, 0.1677, 0.5591], ["Ga", 0.8339, 0.5006, 0.5579], ["Ga", 0.0028, 0.8345, 0.5591], ["Ga", 0.0006, 0.3338, 0.5587], ["N", 0.0, 0.5, 0.5446], ["N", 0.1667, 0.8333, 0.5446], ["N", 0.0, 0.0, 0.5446], ["N", 0.1667, 0.3333, 0.5446], ["N", 0.3333, 0.6667, 0.5446], ["N", 0.3333, 0.1667, 0.5446], ["N", 0.5, 0.5, 0.5446], ["N", 0.6667, 0.8333, 0.5446], ["N", 0.5, 0.0, 0.5446], ["N", 0.6667, 0.3333, 0.5446], ["N", 0.8333, 0.6667, 0.5446], ["N", 0.8333, 0.1667, 0.5446], ["Ga", 0.0, 0.5, 0.5016], ["Ga", 0.1667, 0.8333, 0.5016], ["Ga", 0.0, 0.0, 0.5016], ["Ga", 0.1667, 0.3333, 0.5016], ["Ga", 0.3333, 0.6667, 0.5016], ["Ga", 0.3333, 0.1667, 0.5016], ["Ga", 0.5, 0.5, 0.5016], ["Ga", 0.6667, 0.8333, 0.5016], ["Ga", 0.5, 0.0, 0.5016], ["Ga", 0.6667, 0.3333, 0.5016], ["Ga", 0.8333, 0.6667, 0.5016], ["Ga", 0.8333, 0.1667, 0.5016], ["N", 0.1667, 0.6667, 0.4876], ["N", 0.3333, 1.0, 0.4876], ["N", 0.1667, 0.1667, 0.4876], ["N", 0.3333, 0.5, 0.4876], ["N", 0.5, 0.8333, 0.4876], ["N", 0.5, 0.3333, 0.4876], ["N", 0.6667, 0.6667, 0.4876], ["N", 0.8333, 1.0, 0.4876], ["N", 0.6667, 0.1667, 0.4876], ["N", 0.8333, 0.5, 0.4876], ["N", 0.0, 0.8333, 0.4876], ["N", 1.0, 0.3333, 0.4876], ["Ga", 0.1667, 0.6667, 0.4447], ["Ga", 0.3333, 1.0, 0.4447], ["Ga", 0.1667, 0.1667, 0.4447], ["Ga", 0.3333, 0.5, 0.4447], ["Ga", 0.5, 0.8333, 0.4447], ["Ga", 0.5, 0.3333, 0.4447], ["Ga", 0.6667, 0.6667, 0.4447], ["Ga", 0.8333, 1.0, 0.4447], ["Ga", 0.6667, 0.1667, 0.4447], ["Ga", 0.8333, 0.5, 0.4447], ["Ga", 0.0, 0.8333, 0.4447], ["Ga", 1.0, 0.3333, 0.4447], ["N", 0.0, 0.5, 0.4306], ["N", 0.1667, 0.8333, 0.4306], ["N", 0.0, 0.0, 0.4306], ["N", 0.1667, 0.3333, 0.4306], ["N", 0.3333, 0.6667, 0.4306], ["N", 0.3333, 0.1667, 0.4306], ["N", 0.5, 0.5, 0.4306], ["N", 0.6667, 0.8333, 0.4306], ["N", 0.5, 0.0, 0.4306], ["N", 0.6667, 0.3333, 0.4306], ["N", 0.8333, 0.6667, 0.4306], ["N", 0.8333, 0.1667, 0.4306], ["Ga", 0.0, 0.5, 0.3877], ["Ga", 0.1667, 0.8333, 0.3877], ["Ga", 0.0, 0.0, 0.3877], ["Ga", 0.1667, 0.3333, 0.3877], ["Ga", 0.3333, 0.6667, 0.3877], ["Ga", 0.3333, 0.1667, 0.3877], ["Ga", 0.5, 0.5, 0.3877], ["Ga", 0.6667, 0.8333, 0.3877], ["Ga", 0.5, 0.0, 0.3877], ["Ga", 0.6667, 0.3333, 0.3877], ["Ga", 0.8333, 0.6667, 0.3877], ["Ga", 0.8333, 0.1667, 0.3877], ["N", 0.1667, 0.6667, 0.3736], ["N", 0.3333, 1.0, 0.3736], ["N", 0.1667, 0.1667, 0.3736], ["N", 0.3333, 0.5, 0.3736], ["N", 0.5, 0.8333, 0.3736], ["N", 0.5, 0.3333, 0.3736], ["N", 0.6667, 0.6667, 0.3736], ["N", 0.8333, 1.0, 0.3736], ["N", 0.6667, 0.1667, 0.3736], ["N", 0.8333, 0.5, 0.3736], ["N", 0.0, 0.8333, 0.3736], ["N", 1.0, 0.3333, 0.3736], ["H", 0.3333, 1.0, 0.3512], ["H", 0.1667, 0.1667, 0.3512], ["H", 0.3333, 0.5, 0.3512], ["H", 0.5, 0.8333, 0.3512], ["H", 0.6667, 0.6667, 0.3512], ["H", 0.6667, 0.1667, 0.3512], ["H", 0.8333, 0.5, 0.3512], ["H", 0.0, 0.8333, 0.3512], ["H", 1.0, 0.3333, 0.3512], ["Ga", 0.9964, 0.5014, 0.9983], ["Ga", 0.158, 0.8408, 0.9986], ["Ga", 0.9852, 0.9912, 0.0017], ["Ga", 0.1671, 0.3299, 0.9965], ["Ga", 0.3305, 0.663, 0.9999], ["Ga", 0.336, 0.1701, 0.9983], ["Ga", 0.4997, 0.5028, 0.0005], ["Ga", 0.6596, 0.8274, 0.0009], ["Ga", 0.4911, 0.9918, 0.0024], ["Ga", 0.6654, 0.3294, 0.9999], ["Ga", 0.8286, 0.6648, 0.0025], ["Ga", 0.8251, 0.1622, 0.0006], ["N", 0.1647, 0.6716, 0.0118], ["N", 0.3295, 0.0017, 0.0138], ["N", 0.1616, 0.1609, 0.0124], ["N", 0.3276, 0.4956, 0.0137], ["N", 0.495, 0.8289, 0.0151], ["N", 0.5013, 0.335, 0.0132], ["N", 0.6612, 0.6654, 0.0157], ["N", 0.8234, 0.9967, 0.0152], ["N", 0.6591, 0.1616, 0.0147], ["N", 0.8285, 0.4956, 0.0144], ["N", 0.9949, 0.833, 0.0159], ["N", 0.9984, 0.3305, 0.0115], ["Ga", 0.1664, 0.6679, 0.0558], ["Ga", 0.3321, 0.0004, 0.0567], ["Ga", 0.1663, 0.1663, 0.0559], ["Ga", 0.3321, 0.499, 0.0565], ["Ga", 0.4996, 0.8325, 0.0574], ["Ga", 0.5005, 0.3336, 0.0565], ["Ga", 0.6658, 0.6665, 0.0576], ["Ga", 0.8319, 0.9994, 0.0575], ["Ga", 0.6659, 0.1663, 0.0573], ["Ga", 0.8327, 0.4991, 0.0569], ["Ga", 0.0001, 0.8336, 0.0577], ["Ga", 0.0008, 0.3332, 0.0556], ["N", 0.0, 0.5, 0.071], ["N", 0.1667, 0.8333, 0.071], ["N", 0.0, 0.0, 0.071], ["N", 0.1667, 0.3333, 0.071], ["N", 0.3333, 0.6667, 0.071], ["N", 0.3333, 0.1667, 0.071], ["N", 0.5, 0.5, 0.071], ["N", 0.6667, 0.8333, 0.071], ["N", 0.5, 0.0, 0.071], ["N", 0.6667, 0.3333, 0.071], ["N", 0.8333, 0.6667, 0.071], ["N", 0.8333, 0.1667, 0.071], ["Ga", 0.0, 0.5, 0.114], ["Ga", 0.1667, 0.8333, 0.114], ["Ga", 0.0, 0.0, 0.114], ["Ga", 0.1667, 0.3333, 0.114], ["Ga", 0.3333, 0.6667, 0.114], ["Ga", 0.3333, 0.1667, 0.114], ["Ga", 0.5, 0.5, 0.114], ["Ga", 0.6667, 0.8333, 0.114], ["Ga", 0.5, 0.0, 0.114], ["Ga", 0.6667, 0.3333, 0.114], ["Ga", 0.8333, 0.6667, 0.114], ["Ga", 0.8333, 0.1667, 0.114], ["N", 0.1667, 0.6667, 0.128], ["N", 0.3333, 1.0, 0.128], ["N", 0.1667, 0.1667, 0.128], ["N", 0.3333, 0.5, 0.128], ["N", 0.5, 0.8333, 0.128], ["N", 0.5, 0.3333, 0.128], ["N", 0.6667, 0.6667, 0.128], ["N", 0.8333, 1.0, 0.128], ["N", 0.6667, 0.1667, 0.128], ["N", 0.8333, 0.5, 0.128], ["N", 0.0, 0.8333, 0.128], ["N", 1.0, 0.3333, 0.128], ["Ga", 0.1667, 0.6667, 0.171], ["Ga", 0.3333, 1.0, 0.171], ["Ga", 0.1667, 0.1667, 0.171], ["Ga", 0.3333, 0.5, 0.171], ["Ga", 0.5, 0.8333, 0.171], ["Ga", 0.5, 0.3333, 0.171], ["Ga", 0.6667, 0.6667, 0.171], ["Ga", 0.8333, 1.0, 0.171], ["Ga", 0.6667, 0.1667, 0.171], ["Ga", 0.8333, 0.5, 0.171], ["Ga", 0.0, 0.8333, 0.171], ["Ga", 1.0, 0.3333, 0.171], ["N", 0.0, 0.5, 0.185], ["N", 0.1667, 0.8333, 0.185], ["N", 0.0, 0.0, 0.185], ["N", 0.1667, 0.3333, 0.185], ["N", 0.3333, 0.6667, 0.185], ["N", 0.3333, 0.1667, 0.185], ["N", 0.5, 0.5, 0.185], ["N", 0.6667, 0.8333, 0.185], ["N", 0.5, 0.0, 0.185], ["N", 0.6667, 0.3333, 0.185], ["N", 0.8333, 0.6667, 0.185], ["N", 0.8333, 0.1667, 0.185], ["Ga", 0.0, 0.5, 0.2279], ["Ga", 0.1667, 0.8333, 0.2279], ["Ga", 0.0, 0.0, 0.2279], ["Ga", 0.1667, 0.3333, 0.2279], ["Ga", 0.3333, 0.6667, 0.2279], ["Ga", 0.3333, 0.1667, 0.2279], ["Ga", 0.5, 0.5, 0.2279], ["Ga", 0.6667, 0.8333, 0.2279], ["Ga", 0.5, 0.0, 0.2279], ["Ga", 0.6667, 0.3333, 0.2279], ["Ga", 0.8333, 0.6667, 0.2279], ["Ga", 0.8333, 0.1667, 0.2279], ["N", 0.1667, 0.6667, 0.242], ["N", 0.3333, 1.0, 0.242], ["N", 0.1667, 0.1667, 0.242], ["N", 0.3333, 0.5, 0.242], ["N", 0.5, 0.8333, 0.242], ["N", 0.5, 0.3333, 0.242], ["N", 0.6667, 0.6667, 0.242], ["N", 0.8333, 1.0, 0.242], ["N", 0.6667, 0.1667, 0.242], ["N", 0.8333, 0.5, 0.242], ["N", 0.0, 0.8333, 0.242], ["N", 1.0, 0.3333, 0.242], ["H", 0.3333, 1.0, 0.2644], ["H", 0.1667, 0.1667, 0.2644], ["H", 0.3333, 0.5, 0.2644], ["H", 0.5, 0.8333, 0.2644], ["H", 0.6667, 0.6667, 0.2644], ["H", 0.6667, 0.1667, 0.2644], ["H", 0.8333, 0.5, 0.2644], ["H", 0.0, 0.8333, 0.2644], ["H", 1.0, 0.3333, 0.2644], ["O", 0.7379, 0.119, 0.8025], ["O", 0.837, 0.6972, 0.9648], ["O", 0.2109, 0.9339, 0.815], ["O", 0.3511, 0.2066, 0.958], ["O", 0.6123, 0.8945, 0.7547], ["O", 0.9929, 0.009, 0.6546], ["O", 0.0415, 0.7886, 0.7567], ["Al", 0.69, 0.834, 0.7282], ["Al", 0.3443, 0.1119, 0.8197], ["O", 0.4042, 0.8821, 0.8602], ["Al", 0.3903, 0.8211, 0.9391], ["O", 0.9899, 0.9262, 0.852], ["Al", 0.625, 0.1227, 0.9441], ["O", 0.0604, 0.1393, 0.9089], ["O", 0.0939, 0.0674, 0.7545], ["O", 0.3439, 0.0708, 0.7272], ["Al", 0.075, 0.2714, 0.8338], ["O", 0.0868, 0.2082, 0.7017], ["O", 0.3333, 0.1706, 0.7842], ["Sc", 0.5955, 0.9331, 0.8816], ["Al", 0.5045, 0.6073, 0.8177], ["Al", 0.8474, 0.9543, 0.8405], ["Al", 0.2382, 0.2498, 0.6791], ["Al", 0.0129, 0.6503, 0.7801], ["O", 0.5154, 0.0473, 0.6552], ["Sc", 0.3692, 0.8561, 0.8129], ["O", 0.911, 0.4859, 0.8413], ["Sc", 0.0319, 0.3415, 0.6772], ["O", 0.8056, 0.5713, 0.7692], ["O", 0.0517, 0.5354, 0.7595], ["O", 0.6831, 0.3819, 0.655], ["O", 0.7172, 0.5364, 0.6988], ["O", 0.3681, 0.8384, 0.7078], ["O", 0.2197, 0.3625, 0.7616], ["Al", 0.7802, 0.5283, 0.8274], ["Sc", 0.8508, 0.6639, 0.7291], ["Al", 0.3722, 0.3742, 0.9398], ["Sc", 0.2237, 0.9689, 0.7617], ["Al", 0.8185, 0.7526, 0.7884], ["O", 0.6422, 0.2097, 0.7564], ["O", 0.1006, 0.7301, 0.8616], ["O", 0.4986, 0.5198, 0.9601], ["Sc", 0.227, 0.5413, 0.7813], ["O", 0.6794, 0.865, 0.8537], ["O", 0.8957, 0.3685, 0.9051], ["Al", 0.0925, 0.5572, 0.8368], ["Al", 0.518, 0.6705, 0.937], ["O", 0.3824, 0.5124, 0.9114], ["Al", 0.6115, 0.4665, 0.7808], ["O", 0.4922, 0.7956, 0.913], ["O", 0.3664, 0.6795, 0.96], ["O", 0.307, 0.1535, 0.6596], ["O", 0.1053, 0.4235, 0.8179], ["Al", 0.1266, 0.848, 0.9245], ["Sc", 0.4048, 0.4797, 0.7394], ["Al", 0.841, 0.9873, 0.6695], ["O", 0.7339, 0.5402, 0.8634], ["O", 0.951, 0.0054, 0.9614], ["O", 0.485, 0.0824, 0.8149], ["O", 0.9635, 0.7369, 0.9098], ["Sc", 0.9401, 0.2125, 0.8951], ["O", 0.2488, 0.7937, 0.916], ["O", 0.3344, 0.1544, 0.8565], ["O", 0.6698, 0.0782, 0.7069], ["Al", 0.3032, 0.4909, 0.8762], ["O", 0.3512, 0.8798, 0.7691], ["Al", 0.0637, 0.831, 0.8366], ["O", 0.8447, 0.1506, 0.6571], ["O", 0.469, 0.5038, 0.7851], ["O", 0.8981, 0.3336, 0.7135], ["Al", 0.0279, 0.5113, 0.7219], ["O", 0.1523, 0.9046, 0.9608], ["Al", 0.5388, 0.6802, 0.6707], ["O", 0.5657, 0.0996, 0.9074], ["O", 0.3564, 0.6358, 0.7479], ["Sc", 0.5712, 0.5125, 0.8875], ["Al", 0.559, 0.4066, 0.6822], ["Al", 0.4251, 0.8177, 0.7433], ["O", 0.6599, 0.3705, 0.8068], ["O", 0.8697, 0.1205, 0.752], ["O", 0.7569, 0.4936, 0.9183], ["O", 0.6796, 0.2915, 0.9589], ["O", 0.3834, 0.679, 0.6572], ["O", 0.6818, 0.8394, 0.6553], ["Al", 0.7696, 0.1889, 0.7347], ["Al", 0.852, 0.5381, 0.6727], ["O", 0.9268, 0.1344, 0.8527], ["Sc", 0.8991, 0.5477, 0.8843], ["O", 0.2289, 0.8247, 0.6598], ["O", 0.2134, 0.5846, 0.8681], ["O", 0.1369, 0.1804, 0.8151], ["O", 0.9456, 0.4481, 0.6555], ["Al", 0.1961, 0.2094, 0.7788], ["O", 0.845, 0.9514, 0.7078], ["O", 0.1615, 0.5392, 0.6965], ["O", 0.5335, 0.3852, 0.7475], ["O", 0.477, 0.978, 0.9604], ["O", 0.9775, 0.5025, 0.9594], ["O", 0.4443, 0.3238, 0.9077], ["O", 0.4077, 0.692, 0.8097], ["O", 0.6813, 0.6227, 0.8117], ["O", 0.1671, 0.3207, 0.8681], ["Al", 0.8328, 0.4104, 0.9382], ["O", 0.4511, 0.5312, 0.8536], ["O", 0.779, 0.029, 0.9085], ["O", 0.6622, 0.6763, 0.9144], ["O", 0.9686, 0.6114, 0.7048], ["O", 0.198, 0.3134, 0.9564], ["O", 0.2058, 0.0171, 0.9066], ["O", 0.7731, 0.1177, 0.9603], ["Al", 0.2593, 0.7571, 0.8785], ["Sc", 0.3646, 0.0137, 0.6848], ["Al", 0.7948, 0.9804, 0.9448], ["Al", 0.6393, 0.1989, 0.7968], ["Al", 0.5074, 0.224, 0.7352], ["Sc", 0.6856, 0.1951, 0.6746], ["O", 0.5505, 0.2441, 0.6976], ["O", 0.5337, 0.5279, 0.6557], ["Al", 0.7564, 0.0044, 0.7805], ["Sc", 0.4139, 0.141, 0.8959], ["O", 0.9342, 0.7092, 0.8119], ["O", 0.3891, 0.3707, 0.6994], ["Sc", 0.139, 0.1099, 0.8719], ["O", 0.1852, 0.3388, 0.6538], ["O", 0.771, 0.7719, 0.7521], ["O", 0.8283, 0.9154, 0.8014], ["O", 0.8984, 0.683, 0.6517], ["Al", 0.2715, 0.7106, 0.6811], ["Al", 0.8029, 0.6648, 0.9295], ["O", 0.1534, 0.6721, 0.806], ["Al", 0.9876, 0.0909, 0.7296], ["O", 0.5618, 0.6941, 0.7084], ["O", 0.6541, 0.826, 0.9597], ["Sc", 0.1432, 0.1032, 0.9442]]}, "definitions": "The barrier for holes is the channel's valence edge less the insulator's, and that for electrons is the insulator's conduction edge less the channel's. By our own rule, the glass's valence edge passes over one filled level for every 20 anions, which in oxides usually puts it 0.2 to 0.7 eV under the highest, and with nitrogen can put it further. Its conduction edge passes over up to as many empty levels that are spread over fewer than ten atoms.", "run_times": ["r²SCAN and HSE06 on the channel's crystal (4 atoms): 11 s on 16 vCPUs (Intel Xeon).", "melt, quench and vibrations of the glass with PET-MAD, 6 runs (115 atoms): 1,125 to 2,298 s each on 4 vCPUs (AMD EPYC, Intel Xeon).", "r²SCAN relaxation of the glass in the DFT code, 6 runs (115 atoms): 76 to 217 s each on 16 vCPUs (AMD EPYC, Intel Xeon).", "levels of the glass in the DFT code, once with HSE06 and twice with dielectric-dependent PBE0, 6 runs (115 atoms): 185 to 466 s each on 16 vCPUs (AMD EPYC, Intel Xeon).", "melt and quench of the insulator on the channel with PET-MAD, 10 runs (302 atoms): 669 to 1,725 s each on 16 vCPUs (AMD EPYC, Intel Xeon).", "r²SCAN relaxation of the stack in the DFT code, 10 runs (392 atoms): 335 to 822 s each on 16 vCPUs (AMD EPYC, Intel Xeon)."]}